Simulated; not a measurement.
{"material": "amorphous Si₈₇Zr₁₃ oxide", "nominal_atomic_percent": {"O": 66.67, "Si": 29.0, "Zr": 4.33}, "how_its_cells_were_made": "The learned potential PET-MAD-S 1.6 cooled 6 melts of about 100 atoms (starting temperature 4300 to 4500 K) at 94 to 99 K/ps, with its pressure corrected to DFT's, to 45% of their starting temperature, and then to 300 K in a few ps. VASP, in r²SCAN+rVV10 without spin, then relaxed each glass's atoms and volume at 0 K. Springs kept the hot anions from pairing. So fast a quench leaves more disorder than a real glass has, and the composition may really crystallise or unmix.", "cell": "Number 2 of 6. One cell's values scatter about the glass's.", "atoms_in_the_cell": {"O": 68, "Si": 29, "Zr": 5}, "structure": {"method": "A learned potential's quench, last relaxed in r²SCAN+rVV10 by our DFT code.", "cubic_cell_side_angstrom": 11.352, "positions_angstrom": {"O": [[5.25, 4.82, 8.14], [1.54, 11.31, 3.67], [8.01, 9.65, 6.11], [7.93, 1.75, 3.23], [9.54, 10.94, 10.08], [7.18, 3.32, 0.87], [5.12, 0.76, 0.23], [3.97, 7.42, 0.63], [8.08, 0.72, 0.74], [7.12, 0.34, 9.83], [7.65, 10.37, 2.69], [6.42, 9.81, 8.17], [8.0, 9.55, 0.19], [0.84, 7.11, 4.42], [1.09, 4.66, 7.4], [8.5, 7.91, 2.21], [3.89, 8.92, 8.43], [5.47, 10.19, 5.76], [3.34, 3.52, 4.08], [5.44, 2.27, 8.51], [3.86, 4.08, 1.56], [3.59, 1.03, 4.89], [3.6, 0.82, 2.26], [6.86, 0.66, 6.82], [1.81, 5.33, 2.69], [1.42, 8.31, 7.74], [2.84, 2.89, 6.58], [1.73, 8.12, 11.15], [9.87, 4.2, 7.9], [5.4, 5.75, 5.71], [1.6, 2.88, 2.02], [11.23, 3.99, 10.96], [5.46, 8.01, 4.38], [9.94, 0.63, 2.67], [9.9, 1.59, 8.06], [3.43, 6.58, 7.34], [8.44, 3.0, 9.84], [10.3, 9.14, 7.3], [10.64, 5.28, 5.56], [6.05, 8.56, 1.53], [3.44, 6.51, 4.17], [6.19, 6.23, 0.17], [10.76, 6.61, 7.81], [5.77, 5.63, 3.06], [10.77, 7.64, 0.95], [10.37, 2.27, 4.58], [2.19, 8.06, 2.39], [9.0, 5.72, 0.74], [5.71, 8.49, 10.26], [5.21, 3.65, 10.58], [9.66, 7.68, 5.19], [0.5, 0.64, 6.54], [3.88, 10.04, 3.71], [3.33, 10.03, 0.77], [10.2, 10.19, 4.86], [10.15, 6.15, 3.09], [1.04, 2.32, 8.54], [0.45, 11.29, 9.12], [3.28, 8.76, 5.88], [5.89, 7.31, 7.84], [2.57, 1.11, 11.17], [10.92, 8.31, 9.71], [0.13, 10.08, 0.22], [3.06, 3.7, 9.06], [5.34, 2.69, 5.89], [9.83, 3.28, 2.08], [7.67, 2.99, 7.31], [11.08, 1.32, 11.33]], "Si": [[8.32, 0.43, 2.35], [11.04, 11.25, 10.56], [9.55, 2.24, 3.22], [7.55, 9.08, 1.69], [9.53, 9.14, 5.87], [6.73, 10.41, 6.71], [5.52, 7.67, 0.28], [10.65, 6.56, 4.56], [10.92, 5.16, 7.15], [2.0, 3.42, 7.84], [6.31, 2.14, 7.07], [8.97, 2.92, 8.28], [3.8, 2.56, 5.32], [9.61, 6.84, 1.73], [4.68, 3.66, 9.07], [2.06, 6.78, 3.39], [2.96, 8.15, 7.34], [4.99, 6.11, 7.22], [3.64, 0.3, 0.72], [11.22, 8.11, 8.14], [0.17, 8.5, 11.18], [8.14, 10.97, 10.8], [2.67, 3.94, 2.64], [5.06, 6.43, 4.27], [2.81, 8.5, 0.94], [3.13, 0.12, 3.63], [4.52, 9.21, 4.92], [5.47, 8.63, 8.69], [0.1, 1.08, 8.02]], "Zr": [[11.28, 0.42, 4.66], [1.23, 2.58, 0.11], [6.48, 1.96, 10.81], [5.74, 4.67, 1.28], [9.38, 3.87, 0.23]]}}, "density": {"method": "The volume that VASP's r²SCAN+rVV10 gave after the learned potential's quench.", "known_error": "It was 4% from the measured density (root mean square) in 45 oxide glasses and dense films.", "g_per_cm3": 2.68}, "thermal_conductivity": {"method": "Calculated by the harmonic theory of Allen and Feldman, in r²SCAN+rVV10 without spin, by our plane-wave PAW DFT code. That relaxed the cell's atoms again at its volume, to 0.003 eV/Å, and found its force constants by perturbation theory, at 500 eV and Γ. They were interpolated to 4×4×4 wavevectors, with the long-ranged forces of the Born charges. A mode's diffusivity sums its couplings to the others by the heat flux, and we gave that sum's delta function a Gaussian's standard deviation of 1.4 meV, which is four spacings of the lower half of the modes. The modes have Bose–Einstein statistics, and the structure is frozen at every temperature. Anharmonicity, the long free paths of sound waves, any electrons' heat and a film's interfaces are left out.", "known_error": "It usually reads low, and it failed its check on films. For about 55 bulk oxide glasses at room temperature, it gave a median 0.8 of the measured value, and 0.65 to 1.1 for eight in ten. About a quarter of those were measured as diffusivities, which we multiplied by our own heat capacities. For 19 oxide and nitride films the median was 0.8 too, but that range was 0.5 to 1.6, and it predicted the changes between one laboratory's films no better than assuming none. In–Zn and In–Ga–Zn oxides read 0.45 to 0.75, and no oxide of Hf or Zr could be checked. Other temperatures are nearly unchecked, and the cold values can be much lower still, as Si₃N₄'s was at 100 K.", "cautions": ["Some of these results are doubtful; see the notes after them."], "at_300_k_w_per_m_k": 0.82, "along_x_y_and_z_at_300_k_w_per_m_k": [0.864, 0.813, 0.783], "by_temperature_w_per_m_k": {"100 K": 0.431, "150 K": 0.583, "200 K": 0.687, "250 K": 0.763, "300 K": 0.82, "400 K": 0.9, "500 K": 0.951, "600 K": 0.984}, "notes_on_the_results": {"cautions": ["In this cell, some interpolated modes away from Γ are imaginary, and are left out."]}}, "dielectric_response": {"method": "Perturbation theory in r²SCAN+rVV10 by our DFT code, on a shifted 2×2×2 mesh, with the ions' part from the harmonic modes at Γ. One soft mode can dominate that part in a cell.", "known_error": "These weren't themselves checked against measurements. In 356 oxide cells both constants were a median 2% above those of a method in VASP, whose static constant erred by about 25% against measured oxides. That one was 1.6 to 1.8 times too high for five of nine films with much La or Zr, and only 0.4 to 0.6 of the four highest measured constants, those of Nb₂O₅, SrTa₂O₆, LaLuO₃ and a bismuth borate.", "electronic_dielectric_constant": 2.45, "static_dielectric_constant": 5.35, "mean_born_charges_e": {"O": -1.73, "Si": 3.32, "Zr": 4.28}}, "run_times": ["r²SCAN+rVV10 relaxation, perturbation theory with a field and Allen–Feldman sums in our DFT code (102 atoms): 452 s on 16 vCPUs (AMD EPYC)."]}